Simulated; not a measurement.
{"formula": "Rb2Tl2PdO6", "space_group": "C2/m", "property": "band gap under pressure", "method": {"name": "r²SCAN, from cells of slightly less and more volume with the shape and atoms relaxed, at 0 K", "program": "dft", "known_error": "In our tests of r²SCAN on nine mostly stiff crystals without moments, the gap's dE/d ln V was on average 1.0 eV from the measured one and its dE/dP 7 meV per GPa, though a soft crystal's error per GPa can be many times that."}, "notes": ["The slopes leave out spin–orbit coupling, which can change them.", "The remaining notes are on the crystal's structure and ground state.", "In our tests on compounds of Rh, Ir, Pd, Pt or Au with oxygen or a halogen, the gap in r²SCAN was typically 30 to 50% narrower than HSE06's, which may itself be too wide."], "structure": {"cell": {"a": 5.802, "b": 9.887, "c": 6.755, "beta": 106.86}, "sites": [["Rb", "4g", 0, 0.1696, 0], ["Tl", "4h", 0, 0.3348, 0.5], ["Pd", "2c", 0, 0, 0.5], ["O", "4i", 0.2365, 0, 0.3324], ["O", "8j", 0.2047, 0.149, 0.669]], "relaxed_in": "r²SCAN", "starting_structure": "a guess, made by putting other elements into another crystal's structure, and relaxing or resizing it with learned potentials"}, "values": {"gap_slope_with_pressure_meV_per_GPa": 35.7, "gap_slope_with_log_volume_eV": -2.48, "least_direct_gap_slope_with_log_volume_eV": -2.49, "hydrostatic_bulk_modulus_GPa": 69.5}, "ground_state": {"method": "r²SCAN", "program": "dft", "energy_above_hull_meV_per_atom": 0, "band_gap_eV": 1.88, "band_gap_with_spin_orbit_eV": 1.89, "magnetic_order": "none"}, "notes_on_the_results": {"notes": ["With 2% less and more volume (steps of 0.02 in ln V), and the shape and atoms relaxed, the pressure changes by +1.46 and −1.32 GPa, which is a bulk modulus of 69.5 GPa. Each 1% of volume changes a by 0.22%, b by 0.23% and c by 0.47%, and the angles too.", "The r²SCAN gap changes by +49 meV when squeezed and by −50 meV when stretched, so dE/d ln V is −2.48 eV and dE/dP is 35.7 meV per GPa.", "The least direct gap changes by +49 meV when squeezed and by −50 meV when stretched, so its dE/d ln V is −2.49 eV and its dE/dP is 35.8 meV per GPa."]}, "run_times": {"this_property": ["r²SCAN relaxation in a fixed cell, 7 runs (11 atoms, 192 k-points): from 14 s to 65 s (both of those: 4 steps) on 16 vCPUs (Intel Xeon), summing to 2.8 min.", "r²SCAN single point with band energies, 3 runs (11 atoms, 48 k-points, bands at 59 k-points): 14 to 21 s each on 4 vCPUs (Intel Xeon), summing to 55 s.", "Together these used 48 vCPU-minutes."]}}